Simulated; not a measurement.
{"material": "amorphous Al₀.₈Y₀.₂O₁.₅ on Ge", "family": "amorphous insulators on silicon, germanium and other cubic channels", "design": {"channel": "Ge", "host": "Al", "guest": "Y", "share": 0.2, "nitrogen": 0}, "what": "one periodic stack of amorphous Al₀.₈Y₀.₂O₁.₅ and Ge(001), with two interfaces", "formula": "Al48Y12Ge88O106", "method": "A stack is periodic, with two abrupt interfaces on Ge(001), and has no native oxide, interlayer, hydrogen or fixed charge. The insulator has just enough extra anions to take the electrons of the faces' cut bonds. The insulator was melted and quenched between the faces by the learned potential PET-MAD, with every mass set to 25 u, under restraints that keep the channel whole, its back bonds free of anions, the anions apart and the film unpolarised. Then r²SCAN relaxed it for up to about eight steps at one k-point, with the channel's inner planes held, and lined up the two sides by the potentials at their atoms. The insulator's edges are medians over 6 cells of the glass alone, which PET-MAD quenched and r²SCAN relaxed. They are from PBE0 with 1/ε∞ of exact exchange, in one snapshot of PET-MAD's zero-point and 300 K vibrations. The channel's edges are HSE06's at r²SCAN's lattice, with the valence edge raised as spin–orbit coupling raises r²SCAN's. The code is our DFT code, but for the channel's lattice and spin–orbit shift and the glass's ε∞, which are VASP's.", "check_against_measurements": {"summary": "This method failed its check, against internal photoemission from one group on 12 channels and photoemission from seven groups on silicon. Between channels, a change in the insulator's conduction edge over the channel's valence edge was 0.68 eV off (root mean square), where 0.5 was allowed and predicting no change gives 0.70. A change of insulator was 0.69 eV off for electrons, against 0.64, and 0.87 for holes, against 0.92. Without silica, both were about twice as far off as predicting no change. Against internal photoemission, the conduction edges of insulators other than silica lay 0.5 eV too low on silicon, on average, and 0.5 eV too high on germanium. Barriers for holes were 0.7 eV too high on average, and Al₂O₃'s and HfO₂'s on silicon 0.9 to 2.3 eV too high. Nine of the alloy channels weren't compared, SiGe among them. The channel's gap, which the barrier for electrons subtracts, is unchecked, as are the density, the permittivity and the bonds.", "properties": {}}, "caveats": ["The potential feels no long-range field, and it sets where the ions near the interface end up, and so the interface's dipole. Melting eight pairs again in r²SCAN moved their mean barriers by up to 0.7 eV, and the standard errors leave that out.", "A stack has a gap if r²SCAN gives it over 0.3 eV at its one k-point. The others are averaged in, and the mean is unsound if they are the majority.", "By our own rule, a cell is partly crystallised if its cations' strongest Bragg peak is over half a perfect crystal's. Glassy ones have 0.15 to 0.4 of it, and some lie between.", "The hybrid's gaps of these glasses can miss those of real films by about 2 eV either way. Silica's is 9.9 eV against a measured 8.9 (Afanas'ev and Stesmans, 2000)."], "against_photoemission": "This very pair wasn't compared. In the check's Al₂O₃ on Ge, the insulator's conduction edge over the channel's valence edge is 0.58 eV above one group's measured value, and the barrier for holes is 0.48 eV above what follows from that group's gap of the insulator. This design may miss by another amount.", "this_stack": {"electron_barrier_ev": 3.01, "hole_barrier_ev": 3.264, "r2scan_gap_at_one_k_point_ev": 0.983}, "mean_of_all_stacks": {"electron_barrier_ev": 3.203, "hole_barrier_ev": 3.071, "percent_with_a_gap": 60.0}, "partly_crystallised": false, "strongest_bragg_peak_of_the_cations": 0.179, "mean_atom_of_the_channel_faces": {"bonds_to_insulator_anions": 2.062, "bonds_to_insulator_cations": 0.0, "bonds_along_the_face": 0.0, "share_with_under_four_bonds": 0.0}, "largest_force_left_ev_angstrom": 0.081, "quench_ps": 13.8, "structure_from_learned_potential": {"lattice_angstrom": [[11.361, 0.0, 0.0], [0.0, 11.361, 0.0], [0.0, 0.0, 32.965]], "sites_fractional": [["Ge", 0.0358, 0.0355, 0.4302], ["Ge", 0.2488, 0.2363, 0.4364], ["Ge", 0.9823, 0.4625, 0.4337], ["Ge", 0.2742, 0.7885, 0.4309], ["Ge", 0.4819, 0.9944, 0.4272], ["Ge", 0.7629, 0.2595, 0.436], ["Ge", 0.5317, 0.5232, 0.4324], ["Ge", 0.7354, 0.7352, 0.4242], ["Ge", 0.1312, 0.3704, 0.3907], ["Ge", 0.3741, 0.1307, 0.3859], ["Ge", 0.1355, 0.8892, 0.3865], ["Ge", 0.3778, 0.631, 0.3925], ["Ge", 0.6368, 0.3816, 0.3891], ["Ge", 0.8799, 0.1319, 0.3899], ["Ge", 0.6234, 0.881, 0.3858], ["Ge", 0.8861, 0.6173, 0.3897], ["Ge", 0.0032, 0.2526, 0.3453], ["Ge", 0.2536, 0.0072, 0.3422], ["Ge", 0.0052, 0.7546, 0.3472], ["Ge", 0.2533, 0.5027, 0.3481], ["Ge", 0.5054, 0.2574, 0.3464], ["Ge", 0.7559, 0.0047, 0.3459], ["Ge", 0.4993, 0.7498, 0.3452], ["Ge", 0.7568, 0.503, 0.3444], ["Ge", 0.125, 0.125, 0.3016], ["Ge", 0.375, 0.375, 0.3016], ["Ge", 0.125, 0.625, 0.3016], ["Ge", 0.375, 0.875, 0.3016], ["Ge", 0.625, 0.125, 0.3016], ["Ge", 0.875, 0.375, 0.3016], ["Ge", 0.625, 0.625, 0.3016], ["Ge", 0.875, 0.875, 0.3016], ["Ge", 0.0, 0.0, 0.2585], ["Ge", 0.25, 0.25, 0.2585], ["Ge", 0.0, 0.5, 0.2585], ["Ge", 0.25, 0.75, 0.2585], ["Ge", 0.5, 0.0, 0.2585], ["Ge", 0.75, 0.25, 0.2585], ["Ge", 0.5, 0.5, 0.2585], ["Ge", 0.75, 0.75, 0.2585], ["Ge", 0.125, 0.375, 0.2154], ["Ge", 0.375, 0.125, 0.2154], ["Ge", 0.125, 0.875, 0.2154], ["Ge", 0.375, 0.625, 0.2154], ["Ge", 0.625, 0.375, 0.2154], ["Ge", 0.875, 0.125, 0.2154], ["Ge", 0.625, 0.875, 0.2154], ["Ge", 0.875, 0.625, 0.2154], ["Ge", 0.0, 0.25, 0.1723], ["Ge", 0.25, 0.0, 0.1723], ["Ge", 0.0, 0.75, 0.1723], ["Ge", 0.25, 0.5, 0.1723], ["Ge", 0.5, 0.25, 0.1723], ["Ge", 0.75, 0.0, 0.1723], ["Ge", 0.5, 0.75, 0.1723], ["Ge", 0.75, 0.5, 0.1723], ["Ge", 0.125, 0.125, 0.1292], ["Ge", 0.375, 0.375, 0.1292], ["Ge", 0.125, 0.625, 0.1292], ["Ge", 0.375, 0.875, 0.1292], ["Ge", 0.625, 0.125, 0.1292], ["Ge", 0.875, 0.375, 0.1292], ["Ge", 0.625, 0.625, 0.1292], ["Ge", 0.875, 0.875, 0.1292], ["Ge", 0.995, 0.0063, 0.0877], ["Ge", 0.2554, 0.2465, 0.0861], ["Ge", 0.0088, 0.494, 0.0827], ["Ge", 0.2493, 0.7502, 0.085], ["Ge", 0.5048, 0.9967, 0.0834], ["Ge", 0.7548, 0.2494, 0.0844], ["Ge", 0.497, 0.505, 0.0847], ["Ge", 0.755, 0.746, 0.0885], ["Ge", 0.1177, 0.3423, 0.0397], ["Ge", 0.3821, 0.1263, 0.0395], ["Ge", 0.1206, 0.8851, 0.0473], ["Ge", 0.3631, 0.6218, 0.0387], ["Ge", 0.6376, 0.386, 0.0436], ["Ge", 0.8794, 0.1234, 0.04], ["Ge", 0.6322, 0.8596, 0.0443], ["Ge", 0.8785, 0.6332, 0.0428], ["Ge", 0.0046, 0.1808, 0.9811], ["Ge", 0.231, 0.0121, 0.0015], ["Ge", 0.9884, 0.78, 0.0021], ["Ge", 0.2652, 0.4576, 0.9981], ["Ge", 0.5023, 0.2787, 0.0002], ["Ge", 0.765, 0.9739, 0.0012], ["Ge", 0.5134, 0.7338, 0.9995], ["Ge", 0.7358, 0.5344, 0.9981], ["O", 0.053, 0.5044, 0.4776], ["Al", 0.8094, 0.1762, 0.7886], ["O", 0.8364, 0.64, 0.758], ["O", 0.1782, 0.6731, 0.8967], ["Al", 0.4973, 0.2832, 0.7682], ["O", 0.5647, 0.2765, 0.7167], ["Al", 0.2384, 0.518, 0.561], ["O", 0.8572, 0.2425, 0.8359], ["O", 0.7296, 0.2087, 0.4853], ["Y", 0.2507, 0.1343, 0.702], ["O", 0.2955, 0.843, 0.5391], ["O", 0.5424, 0.17, 0.8042], ["Al", 0.9051, 0.4064, 0.935], ["Y", 0.1442, 0.395, 0.6453], ["O", 0.5387, 0.9444, 0.755], ["O", 0.7029, 0.1194, 0.7452], ["O", 0.8868, 0.8869, 0.9759], ["O", 0.3018, 0.2826, 0.4869], ["Al", 0.7373, 0.681, 0.7977], ["Al", 0.1594, 0.4512, 0.7369], ["O", 0.2609, 0.2531, 0.6468], ["Al", 0.7477, 0.0551, 0.6089], ["Al", 0.6523, 0.3021, 0.9104], ["Al", 0.2422, 0.6891, 0.6289], ["Al", 0.1469, 0.7774, 0.5223], ["Al", 0.3456, 0.8653, 0.6698], ["Al", 0.501, 0.5117, 0.9424], ["Al", 0.1876, 0.387, 0.8242], ["O", 0.5847, 0.6794, 0.7933], ["O", 0.3859, 0.8867, 0.4491], ["O", 0.2556, 0.0935, 0.5737], ["Y", 0.1476, 0.0114, 0.8577], ["Al", 0.8864, 0.1772, 0.8875], ["Y", 0.5667, 0.0386, 0.6981], ["O", 0.924, 0.7579, 0.5973], ["O", 0.936, 0.1049, 0.9413], ["Al", 0.5621, 0.3865, 0.6766], ["Al", 0.5858, 0.3658, 0.5828], ["O", 0.3419, 0.0737, 0.8377], ["O", 0.8553, 0.9232, 0.5416], ["Al", 0.166, 0.8077, 0.9274], ["O", 0.9918, 0.1559, 0.5418], ["O", 0.7019, 0.9029, 0.6038], ["O", 0.3972, 0.0697, 0.6679], ["O", 0.5123, 0.4203, 0.4704], ["O", 0.9917, 0.941, 0.8281], ["O", 0.251, 0.832, 0.7945], ["O", 0.9672, 0.1697, 0.7746], ["Al", 0.9607, 0.654, 0.6325], ["O", 0.7227, 0.3738, 0.6741], ["Al", 0.1463, 0.5211, 0.9064], ["O", 0.5012, 0.8263, 0.9581], ["Al", 0.8214, 0.3945, 0.6337], ["O", 0.8779, 0.5015, 0.5364], ["Al", 0.6224, 0.0359, 0.7888], ["O", 0.955, 0.3104, 0.6313], ["O", 0.5897, 0.4355, 0.9109], ["O", 0.1907, 0.754, 0.472], ["O", 0.3234, 0.7079, 0.6739], ["O", 0.0423, 0.8064, 0.7553], ["O", 0.5959, 0.6018, 0.9781], ["O", 0.7444, 0.3685, 0.5853], ["O", 0.3161, 0.8326, 0.8919], ["Y", 0.4508, 0.8305, 0.799], ["O", 0.3594, 0.2138, 0.7545], ["O", 0.5018, 0.8766, 0.6617], ["Al", 0.7622, 0.5476, 0.5704], ["O", 0.0631, 0.1162, 0.6839], ["O", 0.9876, 0.7388, 0.5076], ["Y", 0.1979, 0.6434, 0.8019], ["Al", 0.0156, 0.2357, 0.8224], ["O", 0.2444, 0.4919, 0.6951], ["Al", 0.3701, 0.5858, 0.7041], ["O", 0.1718, 0.3824, 0.5728], ["O", 0.5072, 0.2772, 0.5455], ["O", 0.586, 0.2263, 0.9573], ["O", 0.0202, 0.6808, 0.8287], ["O", 0.1543, 0.131, 0.9782], ["Al", 0.9994, 0.586, 0.5188], ["O", 0.2551, 0.9214, 0.708], ["O", 0.3272, 0.603, 0.5949], ["O", 0.0946, 0.9175, 0.5547], ["O", 0.5009, 0.4244, 0.7873], ["O", 0.1116, 0.6013, 0.6271], ["Al", 0.9978, 0.2023, 0.7246], ["O", 0.6328, 0.6398, 0.4534], ["O", 0.9929, 0.3285, 0.9679], ["Y", 0.1699, 0.2209, 0.5366], ["Al", 0.9703, 0.0122, 0.5632], ["O", 0.1364, 0.1379, 0.4576], ["Al", 0.9492, 0.1616, 0.6512], ["O", 0.4946, 0.5144, 0.6881], ["O", 0.8132, 0.8096, 0.8121], ["O", 0.7342, 0.1368, 0.5638], ["O", 0.5797, 0.8835, 0.5133], ["O", 0.2673, 0.9098, 0.9608], ["O", 0.7663, 0.0364, 0.8093], ["O", 0.9497, 0.6956, 0.6814], ["Al", 0.7303, 0.2578, 0.7159], ["Y", 0.895, 0.6486, 0.8797], ["O", 0.6712, 0.1058, 0.6497], ["O", 0.0368, 0.1628, 0.8701], ["O", 0.6052, 0.1734, 0.8842], ["O", 0.7307, 0.6963, 0.548], ["O", 0.8592, 0.8289, 0.8912], ["O", 0.3752, 0.6393, 0.7548], ["Y", 0.8818, 0.4669, 0.7895], ["O", 0.408, 0.6134, 0.9238], ["Al", 0.5463, 0.8828, 0.6112], ["Al", 0.2376, 0.9391, 0.577], ["Al", 0.2853, 0.1428, 0.7941], ["O", 0.9943, 0.4923, 0.9029], ["O", 0.0719, 0.7302, 0.9617], ["Al", 0.9162, 0.9491, 0.9223], ["O", 0.6928, 0.0067, 0.9563], ["O", 0.4619, 0.0291, 0.9114], ["O", 0.2018, 0.4803, 0.9522], ["O", 0.2247, 0.4769, 0.8635], ["Al", 0.4503, 0.827, 0.5378], ["O", 0.2571, 0.8534, 0.622], ["O", 0.8797, 0.3562, 0.4552], ["Y", 0.8418, 0.2788, 0.5337], ["O", 0.8664, 0.2006, 0.6951], ["O", 0.7878, 0.3212, 0.7613], ["Al", 0.832, 0.9374, 0.8455], ["O", 0.4954, 0.7592, 0.5852], ["O", 0.9641, 0.965, 0.4693], ["O", 0.033, 0.3913, 0.8173], ["O", 0.8092, 0.299, 0.9125], ["O", 0.9092, 0.0567, 0.6131], ["Al", 0.3986, 0.9011, 0.9301], ["O", 0.5225, 0.0941, 0.4638], ["O", 0.4832, 0.9959, 0.5787], ["O", 0.5953, 0.5198, 0.5726], ["O", 0.8458, 0.5437, 0.619], ["O", 0.0739, 0.9218, 0.9099], ["O", 0.2415, 0.457, 0.7815], ["Al", 0.5925, 0.0881, 0.9303], ["O", 0.1397, 0.624, 0.542], ["Al", 0.8967, 0.8549, 0.4955], ["O", 0.0925, 0.3239, 0.7175], ["Al", 0.4647, 0.6074, 0.5643], ["Al", 0.426, 0.3644, 0.5085], ["O", 0.3729, 0.4824, 0.5367], ["O", 0.556, 0.9574, 0.8337], ["O", 0.0547, 0.5603, 0.7498], ["Al", 0.4943, 0.0892, 0.8535], ["O", 0.3811, 0.6501, 0.8336], ["O", 0.4891, 0.6824, 0.5162], ["Al", 0.8005, 0.8123, 0.5761], ["Al", 0.4686, 0.5706, 0.7924], ["Al", 0.636, 0.7358, 0.5045], ["O", 0.4204, 0.4047, 0.977], ["O", 0.186, 0.0513, 0.7677], ["Y", 0.5926, 0.0798, 0.5237], ["Al", 0.9667, 0.6781, 0.731], ["O", 0.8266, 0.0362, 0.8862], ["O", 0.5193, 0.3275, 0.6281], ["O", 0.8112, 0.5183, 0.9521], ["Y", 0.4042, 0.1696, 0.6139], ["O", 0.7674, 0.7962, 0.4735], ["Al", 0.9703, 0.8074, 0.8038], ["Al", 0.3347, 0.6738, 0.8843], ["O", 0.1836, 0.2347, 0.8178], ["O", 0.7837, 0.5722, 0.8335], ["Al", 0.1787, 0.9015, 0.7537]]}, "structure_after_r2scan": {"lattice_angstrom": [[11.361, 0.0, 0.0], [0.0, 11.361, 0.0], [0.0, 0.0, 32.965]], "sites_fractional": [["Ge", 0.0294, 0.0284, 0.4292], ["Ge", 0.2416, 0.2269, 0.4342], ["Ge", 0.9802, 0.4555, 0.4335], ["Ge", 0.2686, 0.7793, 0.4304], ["Ge", 0.4734, 0.9817, 0.4297], ["Ge", 0.7594, 0.2564, 0.4338], ["Ge", 0.5267, 0.5165, 0.4309], ["Ge", 0.7309, 0.727, 0.4226], ["Ge", 0.1282, 0.3657, 0.3901], ["Ge", 0.3728, 0.12, 0.3864], ["Ge", 0.1346, 0.8854, 0.3864], ["Ge", 0.3736, 0.6258, 0.3922], ["Ge", 0.6326, 0.3777, 0.3881], ["Ge", 0.876, 0.127, 0.3891], ["Ge", 0.6191, 0.8758, 0.3867], ["Ge", 0.885, 0.6124, 0.3901], ["Ge", 0.0002, 0.2492, 0.3446], ["Ge", 0.2507, 0.0041, 0.3414], ["Ge", 0.003, 0.7517, 0.3466], ["Ge", 0.2501, 0.4994, 0.347], ["Ge", 0.5015, 0.252, 0.3459], ["Ge", 0.7513, 1.0, 0.3454], ["Ge", 0.4956, 0.7467, 0.3448], ["Ge", 0.7547, 0.5001, 0.3439], ["Ge", 0.125, 0.125, 0.3016], ["Ge", 0.375, 0.375, 0.3016], ["Ge", 0.125, 0.625, 0.3016], ["Ge", 0.375, 0.875, 0.3016], ["Ge", 0.625, 0.125, 0.3016], ["Ge", 0.875, 0.375, 0.3016], ["Ge", 0.625, 0.625, 0.3016], ["Ge", 0.875, 0.875, 0.3016], ["Ge", 0.0, 0.0, 0.2585], ["Ge", 0.25, 0.25, 0.2585], ["Ge", 0.0, 0.5, 0.2585], ["Ge", 0.25, 0.75, 0.2585], ["Ge", 0.5, 0.0, 0.2585], ["Ge", 0.75, 0.25, 0.2585], ["Ge", 0.5, 0.5, 0.2585], ["Ge", 0.75, 0.75, 0.2585], ["Ge", 0.125, 0.375, 0.2154], ["Ge", 0.375, 0.125, 0.2154], ["Ge", 0.125, 0.875, 0.2154], ["Ge", 0.375, 0.625, 0.2154], ["Ge", 0.625, 0.375, 0.2154], ["Ge", 0.875, 0.125, 0.2154], ["Ge", 0.625, 0.875, 0.2154], ["Ge", 0.875, 0.625, 0.2154], ["Ge", 0.0, 0.25, 0.1723], ["Ge", 0.25, 0.0, 0.1723], ["Ge", 0.0, 0.75, 0.1723], ["Ge", 0.25, 0.5, 0.1723], ["Ge", 0.5, 0.25, 0.1723], ["Ge", 0.75, 0.0, 0.1723], ["Ge", 0.5, 0.75, 0.1723], ["Ge", 0.75, 0.5, 0.1723], ["Ge", 0.125, 0.125, 0.1292], ["Ge", 0.375, 0.375, 0.1292], ["Ge", 0.125, 0.625, 0.1292], ["Ge", 0.375, 0.875, 0.1292], ["Ge", 0.625, 0.125, 0.1292], ["Ge", 0.875, 0.375, 0.1292], ["Ge", 0.625, 0.625, 0.1292], ["Ge", 0.875, 0.875, 0.1292], ["Ge", 0.9922, 0.0069, 0.0878], ["Ge", 0.2505, 0.2493, 0.0856], ["Ge", 0.0066, 0.4951, 0.0831], ["Ge", 0.246, 0.7511, 0.0857], ["Ge", 0.5017, 0.9985, 0.0836], ["Ge", 0.7519, 0.2498, 0.0848], ["Ge", 0.4928, 0.5059, 0.0855], ["Ge", 0.7529, 0.7478, 0.0885], ["Ge", 0.1052, 0.3392, 0.04], ["Ge", 0.3724, 0.1227, 0.0388], ["Ge", 0.1125, 0.8801, 0.047], ["Ge", 0.3562, 0.6199, 0.0398], ["Ge", 0.6242, 0.3797, 0.0446], ["Ge", 0.872, 0.1209, 0.0397], ["Ge", 0.6254, 0.8581, 0.0444], ["Ge", 0.8707, 0.6294, 0.0424], ["Ge", 0.9896, 0.1718, 0.9795], ["Ge", 0.2196, 0.0067, 0.0008], ["Ge", 0.9773, 0.7774, 0.0012], ["Ge", 0.2532, 0.4577, 0.0011], ["Ge", 0.4889, 0.2761, 0.9999], ["Ge", 0.7542, 0.9716, 0.0005], ["Ge", 0.5042, 0.7305, 0.0012], ["Ge", 0.7194, 0.5271, 0.0011], ["O", 0.0471, 0.4904, 0.4791], ["Al", 0.788, 0.1685, 0.7864], ["O", 0.8204, 0.6345, 0.7548], ["O", 0.1569, 0.6594, 0.8947], ["Al", 0.4817, 0.276, 0.7657], ["O", 0.551, 0.2712, 0.715], ["Al", 0.2245, 0.5093, 0.5565], ["O", 0.8322, 0.2345, 0.8344], ["O", 0.7204, 0.2025, 0.4824], ["Y", 0.2395, 0.1354, 0.6982], ["O", 0.2769, 0.8374, 0.5341], ["O", 0.5258, 0.1617, 0.8015], ["Al", 0.8859, 0.3968, 0.9342], ["Y", 0.1239, 0.3878, 0.6412], ["O", 0.5256, 0.9343, 0.7511], ["O", 0.6866, 0.1097, 0.743], ["O", 0.8721, 0.8804, 0.9753], ["O", 0.2918, 0.277, 0.4841], ["Al", 0.7236, 0.6739, 0.7952], ["Al", 0.145, 0.4376, 0.7359], ["O", 0.2357, 0.2446, 0.6419], ["Al", 0.7355, 0.049, 0.6071], ["Al", 0.6308, 0.2964, 0.9089], ["Al", 0.2237, 0.6776, 0.6245], ["Al", 0.1292, 0.7692, 0.5187], ["Al", 0.3265, 0.8486, 0.665], ["Al", 0.4852, 0.5097, 0.9425], ["Al", 0.1645, 0.381, 0.8256], ["O", 0.5696, 0.6692, 0.7922], ["O", 0.3813, 0.8706, 0.4535], ["O", 0.2391, 0.0828, 0.5702], ["Y", 0.1274, 0.0168, 0.8568], ["Al", 0.8602, 0.1703, 0.885], ["Y", 0.5565, 0.0272, 0.6937], ["O", 0.9054, 0.7514, 0.5952], ["O", 0.9174, 0.0918, 0.9416], ["Al", 0.5489, 0.3776, 0.6743], ["Al", 0.57, 0.3625, 0.5802], ["O", 0.3202, 0.0738, 0.8357], ["O", 0.8394, 0.9173, 0.5391], ["Al", 0.1518, 0.8003, 0.9241], ["O", 0.9786, 0.149, 0.5394], ["O", 0.6835, 0.898, 0.6006], ["O", 0.3971, 0.0894, 0.6669], ["O", 0.5084, 0.4143, 0.4693], ["O", 0.9759, 0.939, 0.8256], ["O", 0.2421, 0.8298, 0.7868], ["O", 0.9465, 0.1622, 0.7743], ["Al", 0.9428, 0.646, 0.6296], ["O", 0.7087, 0.3645, 0.6714], ["Al", 0.1289, 0.5086, 0.9089], ["O", 0.4844, 0.8215, 0.96], ["Al", 0.8057, 0.385, 0.6307], ["O", 0.8623, 0.4954, 0.5343], ["Al", 0.6044, 0.0275, 0.7856], ["O", 0.9378, 0.2993, 0.6293], ["O", 0.571, 0.4304, 0.9112], ["O", 0.1774, 0.7391, 0.4692], ["O", 0.3038, 0.694, 0.6703], ["O", 0.0293, 0.8024, 0.7506], ["O", 0.5814, 0.5966, 0.9796], ["O", 0.728, 0.3647, 0.5824], ["O", 0.2968, 0.819, 0.8925], ["Y", 0.4379, 0.821, 0.7941], ["O", 0.3406, 0.2132, 0.7532], ["O", 0.4772, 0.8747, 0.6548], ["Al", 0.7465, 0.5407, 0.5682], ["O", 0.0486, 0.1022, 0.6825], ["O", 0.9722, 0.7292, 0.5045], ["Y", 0.1839, 0.6449, 0.7929], ["Al", 0.9908, 0.2321, 0.8215], ["O", 0.2295, 0.4769, 0.6937], ["Al", 0.3538, 0.5724, 0.7006], ["O", 0.1581, 0.3745, 0.569], ["O", 0.4932, 0.2741, 0.5433], ["O", 0.5646, 0.2211, 0.9559], ["O", 0.0145, 0.6839, 0.823], ["O", 0.1398, 0.1242, 0.9786], ["Al", 0.9853, 0.5778, 0.5174], ["O", 0.2453, 0.919, 0.7024], ["O", 0.3123, 0.5927, 0.5916], ["O", 0.0762, 0.9075, 0.5517], ["O", 0.4828, 0.4154, 0.7864], ["O", 0.0932, 0.5917, 0.6251], ["Al", 0.9882, 0.1854, 0.7244], ["O", 0.6286, 0.6318, 0.4517], ["O", 0.9819, 0.3169, 0.9639], ["Y", 0.1562, 0.211, 0.5324], ["Al", 0.9549, 0.0061, 0.5608], ["O", 0.1284, 0.1317, 0.4567], ["Al", 0.9326, 0.15, 0.6506], ["O", 0.4804, 0.5058, 0.685], ["O", 0.8012, 0.8028, 0.8094], ["O", 0.7248, 0.1338, 0.5626], ["O", 0.5653, 0.8765, 0.5102], ["O", 0.2521, 0.9063, 0.9599], ["O", 0.7464, 0.0279, 0.808], ["O", 0.931, 0.6871, 0.6784], ["Al", 0.7161, 0.247, 0.7129], ["Y", 0.8967, 0.6451, 0.8735], ["O", 0.6771, 0.1013, 0.651], ["O", 0.0122, 0.1622, 0.8701], ["O", 0.5835, 0.1675, 0.8829], ["O", 0.715, 0.6897, 0.5459], ["O", 0.8475, 0.8202, 0.889], ["O", 0.3609, 0.6278, 0.7513], ["Y", 0.8634, 0.4585, 0.7848], ["O", 0.3926, 0.6082, 0.9218], ["Al", 0.5251, 0.8812, 0.6042], ["Al", 0.2189, 0.9294, 0.573], ["Al", 0.2626, 0.1412, 0.7912], ["O", 0.9747, 0.4892, 0.9046], ["O", 0.0594, 0.7299, 0.9605], ["Al", 0.9015, 0.9404, 0.9205], ["O", 0.6729, 0.0056, 0.9576], ["O", 0.4455, 0.0167, 0.9095], ["O", 0.1824, 0.4907, 0.9572], ["O", 0.208, 0.4452, 0.8697], ["Al", 0.4283, 0.8138, 0.5258], ["O", 0.2383, 0.8405, 0.6176], ["O", 0.8744, 0.3513, 0.4542], ["Y", 0.8301, 0.274, 0.5313], ["O", 0.8572, 0.1948, 0.6954], ["O", 0.7659, 0.313, 0.7596], ["Al", 0.8159, 0.93, 0.8434], ["O", 0.4706, 0.7608, 0.577], ["O", 0.9596, 0.9569, 0.4686], ["O", 0.0092, 0.3884, 0.8183], ["O", 0.7879, 0.2895, 0.912], ["O", 0.8972, 0.0463, 0.611], ["Al", 0.3826, 0.8901, 0.9294], ["O", 0.4982, 0.0886, 0.4657], ["O", 0.4785, 0.0105, 0.5782], ["O", 0.5786, 0.5167, 0.5705], ["O", 0.8304, 0.5349, 0.6167], ["O", 0.0594, 0.9165, 0.9076], ["O", 0.2185, 0.4513, 0.7826], ["Al", 0.5726, 0.0811, 0.9289], ["O", 0.1241, 0.6193, 0.5411], ["Al", 0.8851, 0.8491, 0.4935], ["O", 0.0836, 0.3067, 0.7183], ["Al", 0.4486, 0.6032, 0.5598], ["Al", 0.4148, 0.3583, 0.5053], ["O", 0.3585, 0.4783, 0.532], ["O", 0.5331, 0.9501, 0.8303], ["O", 0.0388, 0.5505, 0.7457], ["Al", 0.4746, 0.083, 0.8503], ["O", 0.3576, 0.6395, 0.8306], ["O", 0.477, 0.6704, 0.51], ["Al", 0.7836, 0.8069, 0.5736], ["Al", 0.4513, 0.5612, 0.7904], ["Al", 0.6258, 0.7292, 0.5015], ["O", 0.4058, 0.4032, 0.9784], ["O", 0.1676, 0.0501, 0.7623], ["Y", 0.5829, 0.074, 0.5231], ["Al", 0.9508, 0.67, 0.7278], ["O", 0.8075, 0.0266, 0.8851], ["O", 0.5056, 0.322, 0.6256], ["O", 0.7913, 0.4977, 0.9564], ["Y", 0.3868, 0.1694, 0.6097], ["O", 0.7556, 0.7932, 0.4716], ["Al", 0.9573, 0.8088, 0.799], ["Al", 0.3137, 0.6607, 0.882], ["O", 0.1574, 0.2275, 0.8162], ["O", 0.776, 0.5668, 0.8304], ["Al", 0.1658, 0.901, 0.7476]]}, "definitions": "The barrier for holes is the channel's valence edge less the insulator's, and that for electrons is the insulator's conduction edge less the channel's. By our own rule, the glass's valence edge passes over one filled level for every 20 anions, which in oxides usually puts it 0.2 to 0.7 eV under the highest, and with nitrogen can put it further. Its conduction edge passes over up to as many empty levels that are spread over fewer than ten atoms.", "run_times": ["r²SCAN and HSE06 on the channel's crystal in our DFT code (8 atoms): 44 s on 16 vCPUs (Intel Xeon).", "melt, quench and vibrations of the glass with PET-MAD, 6 runs (115 atoms): 1,023 to 2,769 s each on 4 vCPUs (AMD EPYC, Intel Xeon).", "r²SCAN relaxation of the glass in our DFT code, 6 runs (115 atoms): 111 to 410 s each on 16 vCPUs (AMD EPYC, Intel Xeon).", "levels of the glass in our DFT code, once with HSE06 and twice with dielectric-dependent PBE0, 6 runs (115 atoms): 162 to 197 s each on 16 vCPUs (AMD EPYC).", "melt and quench of the insulator on the channel with PET-MAD, 10 runs (254 atoms): 640 to 1,597 s each on 16 vCPUs (AMD EPYC, Intel Xeon).", "r²SCAN relaxation of the stack in our DFT code, 10 runs (254 atoms): 214 to 675 s each on 16 vCPUs (AMD EPYC)."]}